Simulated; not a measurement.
{"material": "amorphous SiO₂/largely crystalline HfO₂ with an oxide layer of 75% La and 25% Mg", "family": "dipole layers between amorphous silica and largely crystalline hafnia", "design": {"dopant": "La", "codopant": "Mg", "share": 25}, "added_cations_1e14_per_cm2": {"La": 5.44, "Mg": 1.81}, "method": "Learned potentials made this structure. NEP89 quenched the two films, and PET-MAD relaxed them, and then, with every mass set to 25 u, melted the middle of the stack at 5000 K, held it at 3200 K for 4.5 ps, cooled it to 1400 K in 9 ps and then to 100 K, and relaxed it. r²SCAN at 500 eV (PAW, Γ point, dipole correction) then relaxed it for up to 12 steps, towards 0.12 eV/Å. Atoms tagged 0 stayed where the potentials put them, and those tagged 2 moved as one body. The undoped stacks' and crystalline oxides' values were calculated beforehand in the DFT code, with the same PAW files. A threshold shift is the vacuum step of a blank, which is the same stack with a layer of HfO₂, less this stack's.", "check_against_measurements": "This method missed its check: for six elements, differences between mean shifts were 0.32 V off, where 0.25 was allowed and predicting no change gives 0.44. That supports a large change's direction, and not its size. The other quantities are unchecked.", "limits": "There is no silicon channel, gate metal or fixed charge, and the layer was put at the interface by hand. The potentials have no explicit long-range electrostatics. PET-MAD's energies favour large dipoles more than r²SCAN's do, so it probably exaggerates differences between layers. The slab's free faces can set its gap. The melt's height is fixed by an assumed volume for each oxide, which the added thickness mostly repeats.", "note": "This is one small glass. Its step scatters from glass to glass by 0.6 to 1.2 V, depending on the layer, so only the mean of many is a prediction. A state's shares are as the DFT code divides it among the atoms, and another division would give other shares.", "zero_of_the_shifts": "The blank only adds HfO₂ to HfO₂, which should shift nothing, yet its vacuum step lies 0.26 ± 0.05 V from that of the stack with no layer, for an unknown cause. So the zero of these shifts is unsure by about that much, and those from the blank were mostly more negative than the measured ones.", "threshold_shift_of_all_cells_V": {"mean": -0.544, "standard_error": 0.069, "cells": 126, "mean_from_the_stack_with_no_layer": -0.279}, "r2SCAN": {"vacuum_step_hafnia_less_silica_eV": -0.138, "slab_gap_eV": 4.109, "highest_filled_state_shares": {"O": 0.95, "Si": 0.0, "Hf": 0.04, "La": 0.0, "Mg": 0.0}, "lowest_empty_state_shares": {"O": 0.64, "Si": 0.19, "Hf": 0.03, "La": 0.12, "Mg": 0.02}, "threshold_shift_V": -1.506, "largest_force_left_eV_per_angstrom": 0.11, "dopants": {"La": {"effective_coordination_number": 5.24, "oxygen_bond_angstrom": 2.397, "share_of_its_oxygens_on_Si": 0.17, "share_of_its_oxygens_on_Hf": 0.79}, "Mg": {"effective_coordination_number": 4.42, "oxygen_bond_angstrom": 2.004, "share_of_its_oxygens_on_Si": 0.22, "share_of_its_oxygens_on_Hf": 0.56}}, "Si_O_Si_bridges": 44, "oxygens_on_one_Si": 8, "O_O_bonds": 0}, "structure_from_the_learned_potentials": {"cell_angstrom": [10.5, 10.5, 29.0], "elements": "O O O O O O Si Si Si O O O Si O Si Si Si Si O O O O O Si O O O Si O O Si O O O Si O O O Si O O Si O O O O O Si Si O Si O O O O O Si O O Si O Si O Si Si Si O O Si O O O O Hf Hf O Hf Hf O O Hf O O O Hf O O O O O O O Hf O Hf O O O O O Hf Hf O O O Hf Hf Hf O Hf O Hf O O O Hf O Hf O O O O O Hf O O O O O Hf O O Hf O Hf O O O Hf O O Hf Hf O La O La O Mg O O Mg O O O La O La O La O La O", "tags": "1100110000001101000110000111010110110110110000010000101110000101010101111222211212222121212221212122212221121111211212122121111222121111111122121111111111111111111", "positions_angstrom": [[10.249, 5.482, 12.726], [2.862, 3.116, 11.186], [2.245, 6.961, 5.994], [9.739, 0.756, 5.207], [1.326, 1.14, 11.038], [5.683, 10.487, 10.694], [4.377, 3.445, 6.775], [8.325, 4.834, 6.556], [2.793, 5.748, 6.922], [3.972, 4.904, 6.143], [1.731, 2.239, 8.846], [9.006, 8.667, 5.535], [5.486, 1.193, 14.894], [5.115, 8.194, 12.573], [6.05, 4.673, 8.784], [6.319, 0.466, 12.107], [5.438, 9.182, 6.612], [8.047, 7.608, 6.332], [8.058, 1.578, 6.978], [3.489, 5.455, 10.759], [3.778, 7.903, 10.408], [2.16, 9.079, 7.745], [0.265, 2.458, 6.784], [9.608, 6.411, 8.567], [4.755, 3.789, 8.336], [7.009, 3.754, 9.722], [7.71, 7.193, 13.221], [2.234, 10.41, 10.458], [3.973, 8.956, 5.936], [8.198, 4.251, 11.916], [6.451, 1.424, 6.856], [7.136, 1.843, 11.739], [3.545, 4.64, 13.307], [10.213, 9.863, 7.414], [9.733, 4.818, 11.347], [0.219, 3.612, 10.788], [1.187, 9.284, 5.337], [5.619, 6.079, 9.44], [3.839, 4.261, 11.787], [9.506, 5.06, 7.668], [9.517, 5.921, 10.139], [3.599, 8.317, 11.988], [5.422, 9.258, 8.255], [1.712, 4.614, 7.394], [3.032, 2.526, 6.662], [6.487, 8.022, 6.205], [5.645, 2.652, 6.144], [4.053, 6.504, 9.677], [9.346, 2.083, 6.118], [3.34, 6.514, 8.235], [2.411, 8.58, 6.209], [6.914, 4.845, 7.403], [5.241, 0.702, 13.313], [8.411, 7.38, 7.941], [0.994, 9.46, 9.879], [7.257, 9.73, 12.619], [1.506, 2.625, 10.447], [0.404, 7.352, 8.338], [8.251, 6.157, 5.619], [1.647, 2.975, 7.416], [6.047, 0.08, 6.052], [6.593, 8.364, 13.274], [5.942, 1.275, 8.389], [6.912, 3.373, 11.283], [10.173, 9.781, 5.794], [5.095, 0.083, 9.189], [8.738, 3.546, 5.634], [3.478, 0.275, 9.439], [0.667, 8.96, 8.358], [5.44, 3.872, 11.74], [6.316, 4.354, 14.701], [6.197, 8.442, 14.84], [2.114, 9.512, 20.052], [2.1, 4.387, 22.26], [9.098, 4.381, 22.266], [0.349, 0.246, 21.969], [0.354, 6.971, 23.362], [7.493, 8.287, 19.679], [5.652, 9.241, 20.063], [7.352, 5.496, 21.982], [7.532, 3.303, 16.011], [7.352, 0.247, 21.975], [5.603, 5.827, 23.793], [0.333, 2.967, 21.778], [3.85, 1.718, 23.361], [9.099, 6.88, 20.096], [2.099, 0.578, 23.779], [5.7, 1.479, 19.807], [5.597, 3.015, 23.746], [4.46, 6.413, 19.365], [2.109, 8.271, 23.725], [3.868, 8.22, 21.773], [0.345, 1.719, 23.361], [9.046, 9.427, 20.169], [3.858, 6.973, 23.361], [7.029, 1.643, 14.964], [9.104, 8.268, 23.739], [7.449, 4.16, 17.973], [2.104, 5.831, 23.785], [2.092, 3.017, 23.728], [5.604, 9.632, 22.257], [0.198, 8.155, 19.626], [9.1, 0.573, 23.786], [3.853, 0.247, 21.967], [5.608, 8.269, 23.736], [7.356, 2.678, 19.585], [5.63, 0.151, 18.141], [5.603, 4.382, 22.269], [4.166, 3.792, 18.09], [3.848, 2.564, 19.675], [1.945, 7.172, 19.304], [5.592, 5.251, 18.336], [5.595, 0.572, 23.784], [9.107, 1.698, 19.372], [2.374, 4.392, 15.899], [7.348, 1.719, 23.368], [0.719, 1.651, 17.738], [9.099, 9.632, 22.259], [3.817, 1.082, 18.182], [9.107, 5.825, 23.79], [3.858, 2.968, 21.78], [9.036, 4.132, 20.156], [3.856, 5.495, 21.976], [1.976, 0.208, 18.224], [5.188, 0.049, 16.017], [2.146, 4.096, 20.069], [5.764, 4.114, 20.103], [9.091, 3.016, 23.744], [7.346, 2.966, 21.783], [2.102, 9.636, 22.253], [2.11, 9.584, 16.392], [0.35, 5.493, 21.976], [3.722, 8.19, 19.685], [4.741, 5.891, 16.513], [0.352, 2.766, 19.533], [0.12, 4.3, 18.092], [4.27, 8.947, 17.926], [7.35, 9.393, 17.92], [4.238, 4.338, 15.159], [7.205, 6.678, 18.352], [0.348, 8.218, 21.776], [7.356, 6.972, 23.368], [9.031, 5.496, 18.643], [7.358, 8.217, 21.778], [0.28, 4.442, 15.164], [2.027, 1.612, 19.872], [7.918, 7.608, 16.116], [10.103, 7.028, 17.79], [0.529, 8.342, 16.55], [2.91, 9.792, 11.796], [0.854, 6.866, 15.194], [7.698, 5.324, 13.691], [9.533, 9.013, 15.458], [8.578, 5.262, 15.537], [9.35, 2.666, 15.786], [3.924, 8.52, 15.661], [2.596, 7.634, 13.036], [9.176, 0.58, 17.109], [7.016, 1.716, 17.618], [0.285, 7.807, 13.413], [4.468, 2.398, 15.229], [2.29, 5.294, 18.079], [0.234, 9.526, 18.161]]}, "structure_after_r2SCAN": {"cell_angstrom": [10.5, 10.5, 29.0], "elements": "O O O O O O Si Si Si O O O Si O Si Si Si Si O O O O O Si O O O Si O O Si O O O Si O O O Si O O Si O O O O O Si Si O Si O O O O O Si O O Si O Si O Si Si Si O O Si O O O O Hf Hf O Hf Hf O O Hf O O O Hf O O O O O O O Hf O Hf O O O O O Hf Hf O O O Hf Hf Hf O Hf O Hf O O O Hf O Hf O O O O O Hf O O O O O Hf O O Hf O Hf O O O Hf O O Hf Hf O La O La O Mg O O Mg O O O La O La O La O La O", "tags": "1100110000001101000110000111010110110110110000010000101110000101010101111222211212222121212221212122212221121111211212122121111222121111111122121111111111111111111", "positions_angstrom": [[10.406, 5.478, 12.631], [2.896, 3.083, 11.198], [2.245, 6.961, 5.994], [9.739, 0.756, 5.207], [1.357, 1.126, 11.035], [5.759, 10.456, 10.615], [4.377, 3.445, 6.775], [8.325, 4.834, 6.556], [2.793, 5.748, 6.922], [3.972, 4.904, 6.143], [1.731, 2.239, 8.846], [9.006, 8.667, 5.535], [5.65, 1.237, 14.65], [5.418, 8.217, 12.222], [6.05, 4.673, 8.784], [6.486, 0.456, 11.964], [5.438, 9.182, 6.612], [8.047, 7.608, 6.332], [8.058, 1.578, 6.978], [3.525, 5.405, 10.71], [3.753, 7.889, 10.362], [2.16, 9.079, 7.745], [0.265, 2.458, 6.784], [9.608, 6.411, 8.567], [4.755, 3.789, 8.336], [7.056, 3.787, 9.688], [7.947, 7.211, 12.965], [2.263, 10.402, 10.447], [3.973, 8.956, 5.936], [8.268, 4.26, 11.88], [6.451, 1.424, 6.856], [7.26, 1.842, 11.58], [3.609, 4.679, 13.26], [10.213, 9.863, 7.414], [9.795, 4.815, 11.309], [0.248, 3.595, 10.735], [1.187, 9.284, 5.337], [5.639, 6.092, 9.418], [3.892, 4.235, 11.765], [9.506, 5.06, 7.668], [9.534, 5.919, 10.118], [3.828, 8.372, 11.926], [5.422, 9.258, 8.255], [1.712, 4.614, 7.394], [3.032, 2.526, 6.662], [6.487, 8.022, 6.205], [5.645, 2.652, 6.144], [4.07, 6.489, 9.664], [9.346, 2.083, 6.118], [3.34, 6.514, 8.235], [2.411, 8.58, 6.209], [6.914, 4.845, 7.403], [5.374, 0.63, 13.129], [8.411, 7.38, 7.941], [1.011, 9.463, 9.87], [7.499, 9.771, 12.425], [1.54, 2.612, 10.449], [0.404, 7.352, 8.338], [8.251, 6.157, 5.619], [1.647, 2.975, 7.416], [6.047, 0.08, 6.052], [6.841, 8.38, 13.02], [5.942, 1.275, 8.389], [6.981, 3.381, 11.243], [10.173, 9.781, 5.794], [5.103, 0.084, 9.17], [8.738, 3.546, 5.634], [3.492, 0.292, 9.418], [0.667, 8.96, 8.358], [5.494, 3.831, 11.701], [6.422, 4.489, 14.677], [6.411, 8.444, 14.573], [2.374, 9.635, 19.766], [2.356, 4.503, 21.931], [9.353, 4.497, 21.937], [0.604, 0.362, 21.64], [0.61, 7.087, 23.033], [7.74, 8.393, 19.365], [5.914, 9.347, 19.748], [7.607, 5.612, 21.653], [7.709, 3.336, 15.811], [7.607, 0.363, 21.646], [5.859, 5.943, 23.464], [0.589, 3.083, 21.449], [4.106, 1.834, 23.032], [9.339, 6.976, 19.803], [2.354, 0.694, 23.45], [5.955, 1.603, 19.503], [5.853, 3.131, 23.417], [4.606, 6.483, 19.102], [2.364, 8.387, 23.396], [4.123, 8.336, 21.444], [0.6, 1.835, 23.032], [9.293, 9.546, 19.831], [4.114, 7.089, 23.032], [7.156, 1.799, 14.612], [9.36, 8.384, 23.41], [7.646, 4.271, 17.731], [2.36, 5.947, 23.456], [2.348, 3.133, 23.399], [5.86, 9.748, 21.928], [0.409, 8.292, 19.311], [9.356, 0.689, 23.457], [4.109, 0.363, 21.638], [5.864, 8.385, 23.407], [7.604, 2.799, 19.296], [5.879, 0.239, 17.85], [5.859, 4.498, 21.94], [4.495, 3.865, 17.638], [4.122, 2.697, 19.329], [2.167, 7.481, 18.626], [5.788, 5.402, 18.039], [5.851, 0.688, 23.455], [9.361, 1.831, 19.057], [2.498, 4.24, 15.764], [7.603, 1.835, 23.039], [0.991, 1.782, 17.432], [9.355, 9.748, 21.93], [4.087, 1.208, 17.874], [9.362, 5.941, 23.461], [4.114, 3.084, 21.451], [9.282, 4.251, 19.839], [4.111, 5.611, 21.648], [2.255, 0.326, 17.918], [5.486, 0.1, 15.785], [2.408, 4.223, 19.721], [5.951, 4.233, 19.772], [9.347, 3.132, 23.415], [7.602, 3.082, 21.454], [2.358, 9.752, 21.924], [2.385, 9.687, 16.124], [0.606, 5.609, 21.647], [3.954, 8.305, 19.363], [4.717, 6.085, 16.297], [0.623, 2.897, 19.204], [0.322, 4.456, 17.761], [4.55, 9.078, 17.664], [7.63, 9.497, 17.607], [4.356, 4.323, 15.093], [7.382, 6.794, 18.051], [0.604, 8.334, 21.447], [7.612, 7.088, 23.039], [9.227, 5.604, 18.324], [7.613, 8.333, 21.449], [0.466, 4.424, 14.959], [2.296, 1.744, 19.561], [8.218, 7.739, 15.863], [10.16, 7.25, 17.49], [0.856, 8.407, 16.347], [2.974, 9.774, 11.757], [1.219, 6.842, 15.125], [7.805, 5.403, 13.604], [9.927, 9.006, 15.068], [8.78, 5.344, 15.373], [9.518, 2.694, 15.525], [4.147, 8.47, 15.426], [3.023, 7.713, 13.133], [9.458, 0.683, 16.869], [7.275, 1.822, 17.306], [0.591, 7.82, 13.34], [4.573, 2.391, 14.919], [2.523, 5.434, 17.743], [0.491, 9.682, 17.866]]}, "run_times": ["melt and quench of 2 cells with the learned potential PET-MAD, 64 runs (163 atoms): 2,056 to 5,463 s each on 4 vCPUs (AMD EPYC, Intel Xeon).", "r²SCAN relaxation, 126 runs (163 atoms): 130 to 1,142 s each on 16 vCPUs (AMD EPYC, Intel Xeon).", "HSE06 single point, 4 runs (163 atoms): 418 to 1,018 s each on 16 vCPUs (AMD EPYC, Intel Xeon)."]}